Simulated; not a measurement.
{"formula": "Ta2Cr4C3As3", "space_group": "C2/c", "property": "electric field gradients and quadrupole couplings", "method": {"name": "r²SCAN", "program": "dft", "known_error": "In our tests on 74 crystals, none a known magnet or with a U, 83 quadrupole couplings lay typically 10% from the measured ones, but small ones can be far off, and in four salts with nearly degenerate d orbitals Fe's Mössbauer splittings were mostly 1.6 to 3 times too large."}, "notes": ["The gradients are for atoms at rest. Vzz is the tensor's principal value of largest size. A coupling is the size of eQVzz/h, for the isotope's tabulated quadrupole moment Q (Stone, IAEA, INDC(NDS)-0833, 2021). A site's number counts its element's sites in the structure's order.", "Spin–orbit coupling is left out, which can move the gradients at and beside Ta. In our tests it moved some heavy elements' by next to nothing, and Bi's in Bi₂Se₃ by over half.", "The gradients are those of the magnetic state, whose order, uneven filling of the orbitals or slight distortion can give a site a gradient or an asymmetry that the structure's symmetry forbids. Where it makes a site's atoms differ, the largest is given. An NQR line leaves out the hyperfine field of that order, which would split it.", "The remaining notes are on the crystal's structure and ground state.", "r²SCAN puts the magnetic metals Cr, Fe and Co too low in energy beside many of their compounds, so one that has been made can seem unstable, most of all where that element is among its competing phases.", "A non-collinear magnetic order, of which none was calculated, may be lower.", "r²SCAN can give a metal moments that are too large, or that the real one lacks, and can choose the wrong order."], "caution": "Some of these results are doubtful; see the notes after them.", "values": {"sites": {"Ta": {"Vzz_1e21_V_per_m2": -2.99, "asymmetry": 0.29, "isotope": "181Ta", "quadrupole_coupling_size_MHz": 229, "highest_NQR_line_MHz": 48.7}, "Cr1": {"Vzz_1e21_V_per_m2": -1.33, "asymmetry": 0.42, "isotope": "53Cr", "quadrupole_coupling_size_MHz": 4.82, "highest_NQR_line_MHz": 2.48}, "Cr2": {"Vzz_1e21_V_per_m2": -1.18, "asymmetry": 0.83, "isotope": "53Cr", "quadrupole_coupling_size_MHz": 4.27, "highest_NQR_line_MHz": 2.37}, "C1": {"Vzz_1e21_V_per_m2": -1.64, "asymmetry": 0.23}, "C2": {"Vzz_1e21_V_per_m2": 0.97, "asymmetry": 0.14}, "As1": {"Vzz_1e21_V_per_m2": 6.14, "asymmetry": 0.83, "Vzz_axis": "along a", "isotope": "75As", "quadrupole_coupling_size_MHz": 46.2, "highest_NQR_line_MHz": 25.6}, "As2": {"Vzz_1e21_V_per_m2": 6.92, "asymmetry": 0.77, "Vzz_axis": "at 53° to its shortest bond (to Cr)", "isotope": "75As", "quadrupole_coupling_size_MHz": 52.1, "highest_NQR_line_MHz": 28.5}}}, "structure": {"cell": {"a": 9.727, "b": 5.586, "c": 11.826, "beta": 106.02}, "sites": [["Ta", "8f", 0.0534, 0.0862, 0.902], ["Cr", "8f", 0.1145, 0.4225, 0.0919], ["Cr", "8f", 0.2165, 0.4138, 0.4086], ["C", "4c", 0.25, 0.25, 0], ["C", "8f", 0.0821, 0.247, 0.5], ["As", "4e", 0, 0.5576, 0.25], ["As", "8f", 0.1785, 0.0956, 0.2495]], "relaxed_in": "r²SCAN", "starting_structure": "a calculated one from the Open Quantum Materials Database"}, "ground_state": {"method": "r²SCAN", "program": "dft", "energy_above_hull_meV_per_atom": 156, "magnetic_order": "antiferromagnetic"}, "notes_on_the_results": {"notes": ["By Löwdin's projections, As1's p orbital along the axis of Vzz holds 1.19 electrons, and the two across it 1.27 each on average; As2's p orbital along the axis of Vzz holds 1.19 electrons, and the two across it 1.28 each on average. These counts move charge from anions to cations, so they compare only between sites with like neighbours, and to about 0.03 electron. In our tests an imbalance of under 0.2 electron followed the gradient poorly.", "At Ta, Cr1, Cr2, C1 and C2, a coarser mesh of k-points may change the gradient by up to a quarter, or by 0.04 × 10²¹ V/m² where it is small.", "Where the asymmetry is near 1, Vzz's sign and axis say little.", "The remaining notes are on the crystal's structure and ground state.", "Against the structure on which the magnetic orders were first compared, the lowest one's relaxation strains the crystal by up to 1.6% and shifts atoms by up to 0.06 Å."]}, "run_times": {"this_property": ["r²SCAN single point with electric field gradients, 2 runs (24 atoms, spin-polarised): 4.9 min (288 k-points) and 10 min (720 k-points) on 16 vCPUs (Intel Xeon).", "r²SCAN single point (24 atoms, 288 k-points, spin-polarised): 4.2 min on 16 vCPUs (Intel Xeon).", "Together these used 5.1 vCPU-hours."]}}